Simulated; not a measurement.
{"formula": "Y5TeS4", "space_group": "C2/m", "property": "electric field gradients and quadrupole couplings", "method": {"name": "r²SCAN", "program": "dft", "known_error": "In our tests on 74 crystals, 83 quadrupole couplings of various elements lay typically 10% from the measured ones, and within 25% four times in five, though small ones can be far off."}, "notes": ["The gradients are for atoms at rest. Vzz is the tensor's principal value of largest size. A coupling is the size of eQVzz/h, for the isotope's tabulated quadrupole moment Q (Stone, IAEA, INDC(NDS)-0833, 2021). A site's number counts its element's sites in the structure's order.", "Spin–orbit coupling is left out, which can move the gradients at and beside Te. In our tests it moved some heavy elements' by next to nothing, and Bi's in Bi₂Se₃ by over half."], "caution": "Some of these results are doubtful; see the notes after them.", "structure": {"cell": {"a": 13.3, "b": 3.984, "c": 9.844, "beta": 119.65}, "sites": [["Y", "2a", 0, 0, 0], ["Y", "4i", 0.2123, 0, 0.8191], ["Y", "4i", 0.3852, 0, 0.6138], ["Te", "2c", 0, 0, 0.5], ["S", "4i", 0.2051, 0, 0.2924], ["S", "4i", 0.4064, 0, 0.1063]], "relaxed_in": "r²SCAN", "starting_structure": "a calculated one from the Alexandria database"}, "values": {"sites": {"Y1": {"Vzz_1e21_V_per_m2": 0.74, "asymmetry": 0.48}, "Y2": {"Vzz_1e21_V_per_m2": -0.52, "asymmetry": 0.48}, "Y3": {"Vzz_1e21_V_per_m2": 1.83, "asymmetry": 0.05}, "Te": {"Vzz_1e21_V_per_m2": 4.96, "asymmetry": 0.37}, "S1": {"Vzz_1e21_V_per_m2": 1.55, "asymmetry": 0.2, "Vzz_axis": "at 75° to its shortest bond (to Y)", "isotope": "33S", "quadrupole_coupling_size_MHz": 2.61, "highest_NQR_line_MHz": 1.31}, "S2": {"Vzz_1e21_V_per_m2": -1.17, "asymmetry": 0.09, "Vzz_axis": "at 30° to its shortest bond (to Y)", "isotope": "33S", "quadrupole_coupling_size_MHz": 1.97, "highest_NQR_line_MHz": 0.984}}}, "ground_state": {"method": "r²SCAN", "program": "dft", "energy_above_hull_meV_per_atom": 59, "magnetic_order": "none"}, "notes_on_the_results": {"notes": ["By Löwdin's projections, S1's p orbital along the axis of Vzz holds 1.56 electrons, and the two across it 1.57 each on average; S2's p orbital along the axis of Vzz holds 1.59 electrons, and the two across it 1.58 each on average. These counts move charge from anions to cations, so they compare only between sites with like neighbours, and to about 0.03 electron. In our tests an imbalance of under 0.2 electron followed the gradient poorly.", "At Y1, Y2, Y3 and Te, a coarser mesh of k-points may change the gradient by up to a quarter, or by 0.04 × 10²¹ V/m² where it is small."]}, "run_times": {"this_property": ["r²SCAN single point with electric field gradients, 2 runs (10 atoms): 18 s (864 k-points) and 24 s (1,701 k-points) on 16 vCPUs (AMD EPYC).", "r²SCAN single point (10 atoms, 432 k-points): 15 s on 16 vCPUs (AMD EPYC).", "Together these used 15 vCPU-minutes."]}}